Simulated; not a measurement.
{"material": "amorphous Hf₅₀Ti₅₀ oxide", "family": "amorphous high-κ oxides", "design": {"base": "Ti", "second": "Hf", "second_percent": 50, "third": null, "third_percent": 0, "fourth": null, "fourth_percent": 0, "nitrogen": 0}, "nominal_atomic_percent": {"Hf": 16.67, "O": 66.67, "Ti": 16.67}, "method": "One cell of this glass, which learned potentials quenched from the melt and DFT then relaxed. One cell's values scatter about the glass's. Springs kept the hot anions from pairing. So fast a quench leaves more disorder than a real glass has, and the composition may really crystallise or unmix. VASP then calculated the cells in r²SCAN+rVV10 at one k-point, without spin. A cell counts as relaxed if no force is over 0.15 eV/Å. A learned potential proposes how the ions follow a strain or a field, and directions in which it slides are pinned. That can leave one cell's modulus a fifth too high. The moduli are Voigt's averages, an upper bound. Neighbours are counted within 1.32 times the cation's usual distance to its three nearest anions, and their means are over the cations. The mean bond length averages each kind of bond's median. The formation energy is from the elements' crystals and molecules, whose runs had their own cutoff and k-meshes, with no correction. The electrons' responses are plain r²SCAN's. The spectrum is of independent electrons on a finer mesh, with the empty bands raised by HSE06's shift. Tauc's line is fitted where α is 30,000 to 200,000 per cm, and no gap is given where it ends well below the cells' lowest transitions. The index is at 633 nm, from ε∞ in a finite field, with that spectrum's dispersion.", "check_against_measurements": {"summary": "Against measurements on dense films and bulk glasses of oxides and oxynitrides, this method's mean error, and its root-mean-square error in a change, were: density 1% low and 5% (45 cases); Young's modulus 18% low and 21% (29 cases); index 1% high and 3% (34 cases); dielectric constant κ 3% low and 37% (76 cases); Tauc gap 13% low and 23% (31 cases, and 1 with no value). Over amorphous materials of all sorts, they were 1% high and 2% for 50 bond lengths, and 1% high and 13% for 53 coordination numbers. No formation energy or thermal conductivity was compared.", "properties": {"density": {"bar": "met", "least_change_taken_as_resolved": "12%"}, "Young's modulus": {"bar": "missed, with an error in a change of 21% (23% among films), against a bar of 11% and 64% for predicting no change", "least_change_taken_as_resolved": "26%"}, "refractive index": {"bar": "missed, with an error in a change of 4.1% among films, against a bar of 3.5% and 19% for predicting no change", "least_change_taken_as_resolved": "7%"}, "dielectric constant κ": {"bar": "missed, with an error in a change of 37% (45% among films), against a bar of 15% and 90% for predicting no change", "least_change_taken_as_resolved": "57%"}, "Tauc gap": {"bar": "missed, with an error in a change of 23%, against a bar of 9% and 39% for predicting no change", "least_change_taken_as_resolved": "26%"}, "mean bond length": {"bar": "missed, with an error in a change of 2.7% among films, against a bar of 2% and 22% for predicting no change", "least_change_taken_as_resolved": "4%"}, "mean coordination number": {"bar": "missed, with an error in a change of 13% (15% among films), against a bar of 10% and 69% for predicting no change", "least_change_taken_as_resolved": "17%"}}}, "atoms_in_the_cell": {"Hf": 17, "O": 68, "Ti": 17}, "density_g_per_cm3": 6.633, "youngs_modulus_gpa": 116.159, "mean_coordination": 6.0, "mean_bond_length_angstrom": 2.026, "formation_energy_ev_per_atom": -3.511, "bulk_modulus_gpa": 91.856, "shear_modulus_gpa": 45.049, "failures": [], "structure_from_the_learned_potential": {"cubic_cell_side_angstrom": 10.781, "positions_angstrom": {"Hf": [[7.956, 1.419, 9.138], [10.376, 1.204, 3.489], [3.454, 8.877, 0.291], [5.862, 9.586, 8.479], [9.431, 6.743, 1.61], [1.687, 6.291, 5.139], [9.528, 5.733, 8.775], [6.546, 6.306, 3.952], [3.778, 8.364, 3.847], [1.587, 6.233, 10.724], [6.958, 9.226, 5.423], [6.947, 4.515, 6.903], [8.209, 1.16, 6.018], [1.682, 3.018, 9.345], [0.929, 9.218, 2.249], [2.957, 2.577, 1.614], [8.158, 3.726, 3.08]], "O": [[8.821, 10.137, 4.984], [5.387, 8.395, 0.886], [8.222, 7.548, 5.069], [1.643, 1.625, 3.205], [9.503, 7.878, 8.286], [8.452, 8.787, 0.904], [1.022, 2.48, 0.552], [3.119, 7.913, 5.876], [6.264, 4.764, 2.713], [7.459, 7.093, 2.325], [1.899, 0.728, 6.1], [8.941, 6.725, 10.435], [7.71, 4.689, 4.918], [3.321, 6.767, 0.904], [3.073, 2.89, 5.239], [7.273, 10.356, 7.118], [1.104, 9.272, 7.257], [3.073, 9.307, 2.265], [10.424, 0.021, 1.838], [6.376, 0.411, 4.93], [9.437, 1.66, 10.553], [0.842, 3.069, 7.461], [5.825, 1.075, 8.71], [6.897, 7.944, 9.21], [9.242, 5.526, 3.286], [6.639, 10.566, 2.285], [8.393, 4.351, 1.05], [6.936, 2.946, 10.013], [3.293, 1.841, 10.512], [0.464, 7.688, 1.049], [0.101, 5.204, 1.005], [5.542, 8.553, 6.671], [2.503, 4.613, 10.108], [3.391, 2.606, 8.083], [2.086, 8.147, 9.775], [1.913, 7.472, 3.584], [0.666, 6.438, 8.859], [4.65, 3.567, 1.087], [5.475, 3.365, 6.075], [3.862, 10.444, 7.663], [10.219, 1.621, 5.48], [3.131, 5.47, 6.341], [0.316, 4.905, 4.969], [9.057, 5.226, 6.87], [4.542, 7.503, 8.698], [5.087, 5.159, 7.984], [5.902, 6.202, 5.923], [6.877, 2.448, 1.993], [1.717, 10.26, 0.538], [3.567, 10.224, 4.777], [0.554, 9.989, 4.189], [9.981, 2.874, 2.48], [5.896, 8.49, 3.805], [10.336, 9.652, 9.836], [2.779, 4.458, 2.351], [1.064, 1.0, 9.025], [5.732, 5.589, 0.23], [4.27, 1.562, 3.046], [10.369, 4.002, 9.561], [7.56, 10.276, 9.672], [0.003, 7.28, 5.684], [9.451, 0.913, 7.761], [4.469, 10.169, 9.993], [7.684, 2.641, 7.307], [9.963, 8.187, 3.079], [4.488, 6.416, 3.451], [7.434, 5.38, 8.737], [8.156, 1.896, 4.046]], "Ti": [[9.521, 5.79, 5.17], [4.11, 1.071, 9.044], [0.395, 1.422, 7.148], [10.092, 3.519, 0.595], [3.88, 3.722, 6.668], [0.512, 8.405, 8.701], [4.26, 5.364, 1.834], [6.803, 8.765, 1.81], [2.7, 9.864, 6.462], [6.494, 3.79, 0.675], [4.49, 6.849, 6.948], [10.029, 8.764, 4.744], [0.241, 0.435, 10.661], [8.566, 8.66, 9.849], [2.931, 1.301, 4.47], [6.221, 1.174, 3.224], [5.921, 6.271, 9.373]]}}, "structure_relaxed_by_dft": {"cubic_cell_side_angstrom": 10.731, "positions_angstrom": {"Hf": [[7.896, 1.408, 9.101], [10.253, 1.145, 3.485], [3.466, 8.828, 0.269], [5.826, 9.548, 8.415], [9.386, 6.714, 1.602], [1.753, 6.187, 4.982], [9.486, 5.688, 8.737], [6.566, 6.278, 3.94], [3.803, 8.365, 3.826], [1.575, 6.206, 10.696], [6.963, 9.17, 5.39], [6.907, 4.497, 6.88], [8.167, 1.153, 6.0], [1.66, 3.007, 9.31], [0.967, 9.163, 2.239], [2.885, 2.608, 1.632], [8.1, 3.681, 3.072]], "O": [[8.813, 10.103, 4.914], [5.417, 8.313, 0.804], [8.214, 7.503, 5.062], [1.589, 1.62, 3.185], [9.472, 7.81, 8.23], [8.443, 8.768, 0.904], [0.991, 2.426, 0.558], [3.098, 7.872, 5.811], [6.232, 4.751, 2.703], [7.428, 7.066, 2.296], [1.896, 0.738, 6.087], [8.888, 6.702, 10.384], [7.674, 4.629, 4.908], [3.304, 6.754, 0.93], [3.011, 2.92, 5.2], [7.281, 10.283, 7.077], [1.059, 9.232, 7.178], [3.117, 9.295, 2.229], [10.369, 0.002, 1.813], [6.347, 0.398, 4.902], [9.367, 1.658, 10.521], [0.854, 3.089, 7.412], [5.799, 1.052, 8.607], [6.899, 7.906, 9.092], [9.15, 5.506, 3.278], [6.496, 10.53, 2.214], [8.332, 4.316, 1.04], [6.843, 2.91, 9.981], [3.277, 1.835, 10.493], [0.462, 7.658, 1.024], [0.084, 5.174, 1.023], [5.486, 8.54, 6.599], [2.492, 4.535, 10.208], [3.379, 2.608, 8.066], [2.088, 8.116, 9.709], [1.918, 7.498, 3.509], [0.683, 6.379, 8.839], [4.589, 3.577, 1.138], [5.438, 3.356, 6.028], [3.814, 10.37, 7.662], [10.165, 1.629, 5.461], [3.124, 5.46, 6.312], [0.345, 4.823, 4.887], [9.028, 5.174, 6.842], [4.521, 7.511, 8.668], [5.066, 5.168, 7.958], [5.9, 6.189, 5.909], [6.804, 2.438, 2.004], [1.713, 10.198, 0.523], [3.545, 10.202, 4.753], [0.582, 9.958, 4.173], [9.911, 2.841, 2.472], [5.906, 8.456, 3.769], [10.298, 9.6, 9.772], [2.736, 4.48, 2.444], [1.055, 1.017, 8.985], [5.692, 5.566, 0.237], [4.207, 1.583, 3.039], [10.328, 3.969, 9.523], [7.511, 10.222, 9.641], [0.081, 7.18, 5.605], [9.405, 0.917, 7.738], [4.493, 10.144, 9.967], [7.627, 2.626, 7.285], [9.941, 8.142, 3.074], [4.476, 6.398, 3.486], [7.409, 5.326, 8.72], [8.119, 1.846, 4.014]], "Ti": [[9.52, 5.718, 5.146], [4.092, 1.074, 9.032], [0.389, 1.44, 7.113], [10.021, 3.478, 0.614], [3.84, 3.702, 6.626], [0.524, 8.358, 8.648], [4.233, 5.355, 1.871], [6.787, 8.741, 1.773], [2.678, 9.807, 6.427], [6.425, 3.789, 0.679], [4.475, 6.838, 6.913], [10.032, 8.705, 4.738], [0.239, 0.444, 10.646], [8.548, 8.626, 9.789], [2.868, 1.31, 4.449], [6.135, 1.168, 3.21], [5.917, 6.268, 9.337]]}}, "run_times": ["melt and quench on the learned potential PET-MAD-S 1.6, 6 runs (102 atoms): 5,687 to 14,822 s each on 4 vCPUs (Intel Xeon).", "r²SCAN+rVV10 relaxation in VASP, 6 runs (102 atoms): 399 to 1,999 s each on 16 vCPUs (AMD EPYC, Intel Xeon).", "r²SCAN response to a field in VASP, 4 runs (102 atoms): 1,159 to 2,016 s each on 16 vCPUs (AMD EPYC, Intel Xeon).", "r²SCAN+rVV10 force constants in VASP, 4 runs (102 atoms): 757 to 1,000 s each on 16 vCPUs (AMD EPYC, Intel Xeon).", "r²SCAN+rVV10 elastic constants in VASP, 6 runs (102 atoms): 985 to 2,666 s each on 16 vCPUs (AMD EPYC, Intel Xeon).", "HSE06 levels in VASP, 4 runs (102 atoms): 201 to 255 s each on 16 vCPUs (AMD EPYC, Intel Xeon).", "r²SCAN optical spectrum in VASP, 4 runs (102 atoms): 689 to 934 s each on 16 vCPUs (AMD EPYC, Intel Xeon)."]}